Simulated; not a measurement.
{"formula": "SrCuF4", "space_group": "I4/mcm", "property": "magnetic ordering temperature, exchange couplings and magnons", "method": {"name": "r²SCAN fit to collinear orders' energies, with a classical Monte Carlo", "program": "The DFT code and UppASD 6.0.2", "known_error": "On insulators in our tests, it came within a quarter of the measured ordering temperature for 8 of 17, and was mostly too high."}, "notes": ["The couplings are from the energies of collinear orders, with the relaxed crystal held. 14 runs were made, in cells of up to 24 atoms. The k-meshes have 30 to 75 points.", "The Curie–Weiss temperature is much rougher than an ordering temperature, and can have the wrong sign where couplings compete.", "With the same couplings, quantum spins S would have mean-field and Curie–Weiss temperatures (S + 1)/S times as large as these classical ones.", "The remaining notes are on the crystal's structure and ground state.", "r²SCAN can choose the wrong magnetic order, or give one to a crystal that really has none."], "caution": "Some of these results are doubtful; see the notes after them.", "structure": {"cell": {"a": 5.66, "c": 10.592}, "sites": [["Sr", "4a", 0, 0, 0.25], ["Cu", "4d", 0, 0.5, 0], ["F", "16l", 0.1697, 0.6697, 0.124]], "relaxed_in": "r²SCAN", "starting_structure": "a measured one from the Crystallography Open Database"}, "values": {"neel_temperature_K": null}, "ground_state": {"method": "r²SCAN", "program": "dft", "energy_above_hull_meV_per_atom": 0, "magnetic_order": "antiferromagnetic"}, "notes_on_the_results": {"notes": ["This fit gave KCuF₃ five times its measured temperature, so with spins on Cu none of the figures below is given as a value.", "They are fitted to E = −Σ J e·e over pairs of unit vectors, so a positive J favours parallel spins. There are 7 couplings, out to 8.0 Å, which take in those of longer bonds. The fit misses the energies by 0.00 meV per spin, where those energies span 1.2 meV per spin. The spins are Cu 1.0 μB, by the orders' net moments.", "The chief couplings in meV, each with the first atom's number of such neighbours and how their spins lie: Cu–Cu +0.03 (4 at 4.00 Å, parallel), 0.00 (2 at 5.30 Å, opposed), −0.02 (4 at 5.66 Å, parallel), −0.21 (4 at 6.64 Å, opposed), −0.05 (4 at 6.64 Å, opposed), 0.00 (8 at 7.75 Å, opposed), 0.00 (2 at 8.00 Å, parallel).", "All of one atom's couplings add up to: Cu +1.10 meV. In such a sum each counts as positive where it favours this order. In the model, parallel spins lie 1.1 meV per spin above this order, with the structure held.", "In the model this order is stable against every small turn, so no spiral, canting or other order lies lower.", "In a classical Monte Carlo (UppASD) it orders at 3.3 K, against 4.2 K in mean field. The Curie–Weiss temperature is −3.9 K.", "Magnons, by UppASD's linear spin-wave theory without anisotropy: their band is 2.6 meV wide, and long waves travel at 1.7 km/s in the fastest direction and 0.89 in the slowest.", "The remaining notes are on the crystal's structure and ground state.", "Learned potentials relaxed some other structures of this formula and put them higher, and DFT didn't calculate them, so one may still be lower.", "Without a U, the gap in r²SCAN of a compound with moments on an open d shell can be several times too narrow."]}, "run_times": {"this_property": ["r²SCAN single point, 13 runs (spin-polarised): from 11 s (12 atoms, 75 k-points) to 78 s (24 atoms, 30 k-points) on 4 vCPUs, summing to 7.6 min.", "r²SCAN single point (24 atoms, 30 k-points, spin-polarised): 12 s on 16 vCPUs (AMD EPYC).", "UppASD, classical Heisenberg Monte Carlo temperature scan with the model's ground state and spin waves (4 spins and 56 couplings per cell, supercells of some thousands of spins): 26 s on 16 vCPUs (AMD EPYC).", "Together these used 41 vCPU-minutes."]}}